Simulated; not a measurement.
{"formula": "TlBa2YCu2O7", "space_group": "P4/mmm", "property": "Raman spectrum", "method": {"name": "harmonic modes at Γ, from force constants by displacements in r²SCAN", "program": "The DFT code, with our own scripts for the modes and their symmetries", "known_error": "In our tests on 11 magnets with a gap, ten of them with a U, half of 62 measured Raman lines were met within 1.2%, and nine in ten within 3.8%; none of those crystals had an imaginary mode at Γ."}, "notes": ["Only a few kinds of bond are examined in naming a mode's motion, so it may also stretch others.", "Scattering by magnons is left out.", "The vibrations are calculated without spin–orbit coupling, which can shift them with such heavy atoms.", "The remaining notes are on the crystal's structure and ground state.", "r²SCAN can choose the wrong magnetic order, or give one to a crystal that really has none."], "caution": "Some of these results are doubtful; see the notes after them.", "structure": {"cell": {"a": 3.842, "c": 12.591}, "sites": [["Tl", "1a", 0, 0, 0], ["Ba", "2h", 0.5, 0.5, 0.207], ["Y", "1d", 0.5, 0.5, 0.5], ["Cu", "2g", 0, 0, 0.3737], ["O", "1c", 0.5, 0.5, 0], ["O", "2g", 0, 0, 0.1649], ["O", "4i", 0, 0.5, 0.3865]], "relaxed_in": "r²SCAN", "starting_structure": "a calculated one from the Materials Project"}, "values": {"lines_allowed_by_symmetry": 10, "strongest_line_cm-1": null, "strongest_line_percent_of_area": null, "strongest_line_efficiency_1e-9_per_cm_per_sr": null, "total_efficiency_1e-9_per_cm_per_sr": null, "lines": [{"frequency_cm-1": 67, "symmetry": "Eg", "kinetic_energy_and_motion": "Ba 86%"}, {"frequency_cm-1": 128, "symmetry": "A1g", "kinetic_energy_and_motion": "Cu 93%"}, {"frequency_cm-1": 135, "symmetry": "Eg", "kinetic_energy_and_motion": "Cu 68%, O 23%"}, {"frequency_cm-1": 140, "symmetry": "A1g", "kinetic_energy_and_motion": "Ba 94%"}, {"frequency_cm-1": 240, "symmetry": "Eg", "kinetic_energy_and_motion": "O 95%"}, {"frequency_cm-1": 336, "symmetry": "B1g", "kinetic_energy_and_motion": "O 100%"}, {"frequency_cm-1": 374, "symmetry": "Eg", "kinetic_energy_and_motion": "O 88%"}, {"frequency_cm-1": 433, "symmetry": "A1g", "kinetic_energy_and_motion": "O 98%"}, {"frequency_cm-1": 468, "symmetry": "A1g", "kinetic_energy_and_motion": "O 98%"}, {"frequency_cm-1": 585, "symmetry": "Eg", "kinetic_energy_and_motion": "O 87%; stretches Cu–O"}], "optical_modes_by_where_symmetry_allows_them": {"Raman": "4A1g + B1g + 5Eg", "infrared": "6A2u + 7Eu", "neither Raman nor infrared": "B2u"}}, "ground_state": {"method": "r²SCAN", "program": "dft", "energy_above_hull_meV_per_atom": 0, "magnetic_order": "antiferromagnetic"}, "notes_on_the_results": {"notes": ["The lines' areas aren't calculated. The DFT code gives a magnet's only in a GGA, and in PBEsol without a U this one has no gap, or almost none.", "An imaginary frequency means that in r²SCAN the crystal would distort along that vibration. Moving the atoms along the vibration at 141i cm⁻¹ would lower the space group to Amm2 or Pmm2, or further, depending on how its components are combined.", "An imaginary mode, Eu at 141i cm⁻¹, isn't Raman-active, and so isn't among the lines.", "Its harmonic spectrum, by frozen waves, has a mode of 141i cm⁻¹ at Γ, so the crystal may distort at 0 K, and all of this is for the undistorted structure.", "The remaining notes are on the crystal's structure and ground state.", "Without a U, the gap in r²SCAN of a compound with moments on an open d shell can be several times too narrow."]}, "run_times": {"this_property": ["r²SCAN finite-difference Γ-point phonons with their ground state (26 atoms, 64 k-points, spin-polarised): 6.2 min on 16 vCPUs (AMD EPYC).", "PBEsol single point (26 atoms, 32 k-points, spin-polarised): 43 s on 4 vCPUs (Intel Xeon).", "Together these used 1.7 vCPU-hours."]}}